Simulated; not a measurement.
{"formula": "ZrRh4Zn3", "space_group": "R-3m", "property": "optical response and colour of a metal", "method": {"name": "r²SCAN", "program": "our DFT code", "known_error": "In our tests on 21 metals, its reflectance near 633 nm missed the measured one by 4 percentage points in the median, but by 19 to 28 in copper, TiN and AuAl₂, and in an earlier test by 38 in VN."}, "notes": ["The spectrum is that of independent particles, without local fields or spin–orbit coupling. The free electrons' damping isn't calculated, but taken as 0.1 eV. The transitions between bands are smeared by 0.1 eV, and their lifetimes, which would smooth peaks and dips, are left out.", "A reflectance is a flat surface's at normal incidence, and the colour is that of its mirror reflection in daylight. They and ε are means over polarisations. The film is free-standing and has that mean ε, and the sunlight is AM1.5G. The sphere is far smaller than the wavelength, and a value for a range is a mean over photon energy.", "The lowest plasmon is taken as the first energy at which ε₁ rises through zero with an ε₂ under 2, or under 5 if that zero is sharp. The strongest peak of energy loss can lie far higher. Over 8 eV ε₁ often grazes zero, so the plasmon can be many eV wide, and another zero could have counted. Its energy hasn't been tested against measurement."], "values": {"unscreened_plasma_energy_of_free_electrons_eV": 4.58, "least_unscreened_plasma_energy_over_polarisations_eV": 4.18, "polarisation_of_plasmon_and_onset": "across c", "lowest_plasmon_eV": 14.51, "interband_onset_eV": null, "reflectance_percent": {"450 nm": 51, "550 nm": 50, "633 nm": 53, "650 nm": 53}, "permittivity_at_633_nm": {"ε1": 2.8, "ε2": 22}, "interband_ε2": {"0.5 eV": 59, "0.75 eV": 30, "1 eV": 24, "1.25 eV": 23, "1.5 eV": 21, "2 eV": 21, "3 eV": 16, "5 eV": 8.6}, "colour_CIELAB": {"L*": 76, "a*": 4, "b*": 0, "C*": 4}, "sunlight_absorbed_by_an_opaque_piece_percent": 44, "daylight_through_a_10_nm_film_percent": 24, "width_of_hyperbolic_range_eV": 0.0, "absorption_of_a_small_sphere_in_water_um2_per_um3": {"400 to 700 nm": 13, "700 to 1350 nm": 5.9}, "mean_interband_ε2_from_800_to_2500_nm": 28}, "structure": {"cell": {"a": 4.337, "c": 21.101}, "sites": [["Zr", "3a", 0, 0, 0], ["Rh", "6c", 0, 0, 0.1271], ["Rh", "6c", 0, 0, 0.3783], ["Zn", "3b", 0, 0, 0.5], ["Zn", "6c", 0, 0, 0.2492]], "relaxed_in": "r²SCAN", "starting_structure": "a calculated one from the Alexandria database"}, "ground_state": {"method": "r²SCAN", "program": "our DFT code", "energy_above_hull_meV_per_atom": 20, "magnetic_order": "none"}, "repeats": [{"of": "a metal's optical spectrum", "report": ["Where the record gives no value, any figure that this repeat has for it isn't a value either.", "Optical spectrum by independent particles, in VASP with r²SCAN, on the structure that r²SCAN relaxed in our DFT code, without local fields or spin–orbit coupling. It takes from our DFT code what the highest bands add to ε₁. The free electrons' damping isn't calculated, but taken as 0.1 eV. VASP smears the transitions by 0.25 eV, against 0.1 in our DFT code, so more of the lowest ones' absorption can show at 0.5 eV.", "The free electrons' plasma energy is 4.48 eV (4.7 across c and 4.1 along c). The plasmon is given for light polarised across c, where the crystal conducts best. That polarisation's ε₁ first rises through zero at 1.44 eV, but with an ε₂ of 21 that is too damped to count as a plasmon. The lowest zero that is sharp, or has little loss, is the plasmon at 14.57 eV.", "The transitions between bands give a mean ε₂ of 55 at 0.5 eV, 27 at 1 eV, 20 at 2 eV, 16 at 3 eV and 8.5 at 5 eV. For light polarised across c, their ε₂ is already over 1 at 0.3 eV, the lowest energy that is looked at, so no onset is given. A clear window, in which it stays under 1 just above the plasmon, is looked for only where the plasmon lies under 5 eV.", "At 633 nm (1.96 eV) the mean ε is 3.5 + 21i, which carries no surface plasmon at this wavelength, so that the quality −ε₁/ε₂ counts as 0, and a flat surface reflects 52%, as a mean over polarisations.", "It reflects 50% at 450 nm, 50% at 550 nm and 52% at 650 nm. In daylight that is a lightness L* of 76, with a* = 1 (red is positive and green negative) and b* = 1 (yellow is positive and blue negative), for a chroma of 2.", "An opaque piece absorbs 44% of sunlight (AM1.5G), and a free film 10 nm thick, with its ε averaged over directions, would pass 24% of daylight.", "A sphere of it in water, far smaller than the wavelength, has a cross-section for absorption, in μm² for each μm³, of 13 from 400 to 700 nm and 5.9 from 700 to 1350 nm, as means over photon energy. It has no strong, clear peak between 0.5 and 5 eV, but rises to 62 by 5 eV. The sphere's plasmon needs ε₁ near −3.5 and a small ε₂.", "From 800 to 2500 nm the transitions between bands give a mean ε₂ of 30. Within that range their ε₂ is 55 at 0.5 eV, 36 at 0.75 eV, 27 at 1 eV, 24 at 1.25 eV and 21 at 1.5 eV.", "From 2.73 eV to 3.65 eV, ε₁ is negative for one polarisation and positive for another, and that is the widest of several such stretches. But to count as hyperbolic it has to be larger in size than ε₂ in both, and no such range is 0.05 eV wide. Within that stretch it comes nearest at 3.08 eV, where ε is −0.64 + 15i across c and 4.6 + 19i along c.", "These values are from the mean of the spectra on several k-meshes, whose plasma energies are 4.5, 4.5 and 4.5 eV."]}], "notes_on_the_results": {"notes": ["The free electrons' plasma energy is 4.58 eV (4.8 across c and 4.2 along c). The plasmon is given for light polarised across c, where the crystal conducts best. That polarisation's ε₁ first rises through zero at 1.38 eV, but with an ε₂ of 22 that is too damped to count as a plasmon. The lowest zero that is sharp, or has little loss, is the plasmon at 14.51 eV.", "For light polarised across c, the ε₂ of the transitions between bands is already over 1 at 0.3 eV, the lowest energy that is looked at, so no onset is given. A clear window, in which it stays under 1 just above the plasmon, is looked for only where the plasmon lies under 5 eV.", "At 633 nm, depending on the polarisation, it reflects 54% across c and 52% along c, a contrast of 2 points.", "The absorption of a small sphere of it in water has no strong, clear peak between 0.5 and 5 eV, but rises to 62 μm² per μm³ by 5 eV. The sphere's plasmon needs ε₁ near −3.5 and a small ε₂.", "From 2.63 eV to 3.29 eV, ε₁ is negative for one polarisation and positive for another, and that is the widest of several such stretches. But to count as hyperbolic it has to be larger in size than ε₂ in both, and no such range is 0.05 eV wide. Within that stretch it comes nearest at 3.08 eV, where ε is −1.1 + 14i across c and 4.3 + 20i along c.", "The remaining notes are on the crystal's structure and ground state.", "The crystal lies 20 meV per atom above another structure of this formula, one from OQMD in space group P4/mmm."]}, "run_times": {"this_property": ["Our DFT code, r²SCAN single point with independent-particle optics (8 atoms, 500 k-points, 120 bands, k·p interpolation between the k-points): 67 s on 4 vCPUs (AMD EPYC)."]}}